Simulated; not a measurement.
{"formula": "Sr3As2O", "space_group": "Pbam", "property": "spin–orbit splittings at the band edges", "method": {"name": "r²SCAN with spin–orbit coupling", "program": "dft", "known_error": "In our tests on 11 semiconductors with no atom heavier than tellurium, r²SCAN's split-off energies were typically 5% under the measured ones (in Carrier and Wei, arXiv:cond-mat/0403409), while its gaps are usually too narrow, and its spin splittings have had only one test against measurement (Sakano et al., arXiv:1205.3005)."}, "notes": ["The bands, and so the gap, were made self-consistent with spin–orbit coupling, with no atom moved.", "The crystal has an inversion, which with time reversal keeps every level twofold, so no band's spins are split.", "Coordinates of k are in the reciprocal axes of the conventional cell."], "caution": "Some of these results are doubtful; see the notes after them.", "structure": {"cell": {"a": 11.026, "b": 11.139, "c": 4.761}, "sites": [["Sr", "4g", 0.0162, 0.1781, 0], ["Sr", "4g", 0.1812, 0.5078, 0], ["Sr", "4h", 0.2452, 0.7425, 0.5], ["As", "4h", 0.0095, 0.3889, 0.5], ["As", "4h", 0.1112, 0.984, 0.5], ["O", "4g", 0.2366, 0.2137, 0]], "relaxed_in": "r²SCAN+rVV10", "starting_structure": "a guess, made by putting other elements into a known structure and scaling its cell"}, "values": {"r²SCAN_gap_without_the_coupling_eV": 0.95, "r²SCAN_gap_with_the_coupling_eV": 0.93, "valence_top_at": "Γ", "conduction_bottom_at": "near k = (0.31, 0.48, 0)", "valence_spin_splitting_meV": 0, "valence_spin_splitting_coefficient_α_eV_Å": 0, "conduction_spin_splitting_meV": 0, "conduction_spin_splitting_coefficient_α_eV_Å": 0}, "ground_state": {"method": "r²SCAN+rVV10", "program": "dft", "energy_above_hull_meV_per_atom": 31, "magnetic_order": "none"}, "notes_on_the_results": {"notes": ["Without the coupling, the valence edge at Γ has three levels within 186 meV. With it, the second pair of levels there lies 118 meV lower than the first, and the third 229 meV lower. The closest fit to one threefold level has a split-off energy of 119 meV. That doesn't count as a value, since without the coupling another level lies only 68 meV beyond them, and may be among those pairs.", "Without the coupling, the conduction edge isn't a threefold level that lies clear of the other bands, so it gets no split-off energy.", "The remaining notes are on the crystal's structure and ground state.", "At its size, the gap in r²SCAN+rVV10 is typically 20 to 40% too narrow, by our tests, and can be under half the real one."]}, "run_times": {"this_property": ["r²SCAN single point (24 atoms, 16 k-points): 20 s on 4 vCPUs (AMD EPYC).", "r²SCAN single point (24 atoms, 72 k-points): 13 s on 16 vCPUs (AMD EPYC).", "r²SCAN single point with band energies, 2 runs (24 atoms, 16 k-points): 11 s (bands at 24 k-points) and 28 s (bands at 55 k-points) on 16 vCPUs (AMD EPYC).", "r²SCAN single point with band energies, 3 runs (24 atoms, 16 k-points): from 19 s (bands at 5 k-points) to 22 s (bands at 7 k-points) on 4 vCPUs (AMD EPYC), summing to 63 s.", "r²SCAN+SOC single point with band energies (24 atoms, 16 k-points, with a search for the band edges over many further k-points): 39 s on 16 vCPUs (AMD EPYC).", "Together these used 30 vCPU-minutes."]}}